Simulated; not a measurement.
{"formula": "Ti2Se9", "space_group": "P-1", "property": "relaxed structure and formation energy", "method": {"name": "r²SCAN+rVV10", "program": "dft", "known_error": "On crystals of molecules or chains in our tests, it missed measured formation enthalpies by 0.07 eV per atom and volumes by 3% on average. Its competing phases and elements may have used any of our builds. Put on one zero, their energies agreed within 0.13 meV per atom in nine of ten, but about one magnetic run in fifty ended in another state."}, "notes": ["A learned potential took the relaxation's first steps, and DFT finished it. No distortion of lower symmetry was looked for, except any that an order of spins or orbitals brings, so the crystal may be unstable against one.", "The hull is built from a list of measured and predicted phases of these elements, in the same method. Most of those were relaxed by a learned potential and then loosely by DFT, which in a few left the potential's cell as it was.", "In our tests the cohesive energies of 22 transition metals missed by 0.4 eV per atom on average, and a compound carries its elements' errors in proportion.", "A label such as Ti1 counts that element's sites, in the structure's order.", "The formation energy is relative to ω-Ti (lower in r²SCAN+rVV10 than its usual form) and trigonal Se.", "Our list of phases has no other structure of this formula, so none was compared."], "caution": "Some of these results are doubtful; see the notes after them.", "values": {"formation_energy_eV_per_atom": -0.685, "energy_above_hull_meV_per_atom": 26, "cohesive_energy_eV_per_atom": 3.79, "band_gap_eV": 0.77, "gap_is_direct": false, "least_direct_gap_eV": 0.82, "density_g_per_cm3": 4.74, "volume_Å3_per_atom": 25.68, "magnetic_order": "none", "dimensions_of_bonding": 1, "is_polar": false, "nearest_neighbours_Å": {"Se–Se": 2.32, "Ti–Se": 2.58}, "neighbours": {"Ti1 and Ti2": "8 Se at 2.58 to 2.70 Å and 1 Ti at 3.18 Å", "Se1 and Se9": "2 Se (1 at 2.36 to 2.37 and 1 at 2.66 Å) and 1 Ti at 2.58 Å", "Se2, Se3, Se4, Se6, Se7 and Se8": "1 Se at 2.32 to 2.37 Å and 2 Ti at 2.59 to 2.70 Å", "Se5": "2 Ti at 2.59 and 2.60 Å and 2 Se at 2.66 Å"}, "lowest_mixture_of_other_formulas": [{"formula": "TiSe2", "space_group": "P-3m1", "share_of_atoms": 0.545, "formation_energy_eV_per_atom": -1.304, "structure_is_from": "the Materials Project"}, {"formula": "Se", "share_of_atoms": 0.455}], "energy_above_that_mixture_meV_per_atom": 26}, "structure": {"cell": {"a": 8.189, "b": 8.294, "c": 8.43, "alpha": 97.52, "beta": 95.21, "gamma": 91.06}, "sites": [["Ti", "2i", 0.0893, 0.1491, 0.1152], ["Ti", "2i", 0.4052, 0.3899, 0.3499], ["Se", "2i", 0.052, 0.5897, 0.7731], ["Se", "2i", 0.0812, 0.8414, 0.1611], ["Se", "2i", 0.1125, 0.281, 0.4156], ["Se", "2i", 0.1638, 0.0224, 0.8252], ["Se", "2i", 0.2258, 0.4277, 0.0881], ["Se", "2i", 0.3116, 0.6641, 0.508], ["Se", "2i", 0.4079, 0.0942, 0.1949], ["Se", "2i", 0.468, 0.3154, 0.6459], ["Se", "2i", 0.4758, 0.6923, 0.9214]], "relaxed_in": "r²SCAN+rVV10", "before_relaxation": {"source": "a guess, made by putting other elements into another crystal's structure, and relaxing or resizing it with learned potentials", "space_group": "P-1", "cell": {"a": 8.432, "b": 8.598, "c": 8.73, "alpha": 99.86, "beta": 96.81, "gamma": 92.25}, "sites": [["Ti", "2i", 0.0915, 0.1497, 0.1091], ["Ti", "2i", 0.4027, 0.3947, 0.3502], ["Se", "2i", 0.0435, 0.5932, 0.7824], ["Se", "2i", 0.0843, 0.858, 0.1645], ["Se", "2i", 0.1137, 0.289, 0.4026], ["Se", "2i", 0.1556, 0.0163, 0.8324], ["Se", "2i", 0.2249, 0.4237, 0.0925], ["Se", "2i", 0.3187, 0.6564, 0.5098], ["Se", "2i", 0.4038, 0.1077, 0.1882], ["Se", "2i", 0.4658, 0.3148, 0.6299], ["Se", "2i", 0.4874, 0.685, 0.9178]]}}, "notes_on_the_results": {"notes": ["Through its 8 Se, each Ti shares faces with 2 Ti.", "The strongest bonds, judged by their lengths, form chains, and the shortest contact between those is Se–Se at 3.33 Å.", "No lower state came from starting with parallel or opposed spins.", "The band gap is indirect, from a point near k = (0.31, 0.05, −0.36) to Γ. The least direct gap lies at a point near k = (0.31, 0, −0.31). Here k is in the reciprocal axes of the conventional cell.", "At its size, the gap in r²SCAN+rVV10 is typically 20 to 40% too narrow, by our tests, and can be under half the real one."]}, "run_times": {"relaxation_and_ground_state": ["The learned potential PET-MAD, first guess at the structure, which DFT may not use (22 atoms): 13 s on 4 vCPUs (AMD EPYC).", "r²SCAN+rVV10 single point, 4 runs (22 atoms): from 9 s (3×3×3 k-mesh, light settings) to 38 s (96 k-points) on 16 vCPUs (AMD EPYC), summing to 91 s.", "r²SCAN+rVV10 relaxation, 2 runs (22 atoms): 32 s (90 k-points, 2 steps) and 52 s (36 k-points, 10 steps) on 16 vCPUs (AMD EPYC).", "r²SCAN+rVV10 single point with band energies, 3 runs (22 atoms, 48 k-points): from 20 s (bands at 15 k-points) to 68 s (bands at 145 k-points) on 16 vCPUs (AMD EPYC), summing to 1.9 min.", "Together these used 78 vCPU-minutes."]}}